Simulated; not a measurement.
{"formula": "Cu2CdSiTeSe3", "space_group": "Cm", "property": "barrier to an ion's migration", "of": {"ion": "Cu", "charge": 1, "mechanism": "vacancy", "path": "the easiest that leads in all three directions"}, "method": {"name": "r²SCAN in a supercell, on paths from nudged elastic bands in the learned potential PET-MAD", "program": "The DFT code, with UPET 0.3.1 and ASE 3.30 for the paths", "known_error": ""}, "notes": ["The barrier is the least energy, above the lowest form of one isolated vacancy, at which the hops that were found join into one network in three directions. The energy to make the vacancy, its binding to other defects, and zero-point motion are left out.", "The supercell has 64 atoms and repeats every 11.7 Å, with the crystal's lattice held. The vacancy is made by removing Cu⁺, against a uniform background charge, so no polaron goes with it.", "The potential's own figures and the size corrections come from structures that the learned potential PET-MAD relaxed and DFT didn't. The potential was trained on r²SCAN, and has no notion of charge.", "Each energy has its own size correction, for the strain between the defect and its periodic copies, which the potential finds in a cell of 320 atoms.", "The search follows a limited number of forms and hops, and can miss a lower path.", "Fixed settings of the search for hops, unless a run says otherwise: BFGS relaxes the defect's forms to 0.015 eV/Å or for 150 steps, whichever comes first. Each hop is first relaxed halfway along, in up to 5 of the roomiest ways past the atoms in between. Only hops that may bear on a barrier, and a few more, get a band, by one of those ways. Another way gets one only if its middle lies below that band's top, so a lower way can be missed. A band starts with 5 to 9 images between its ends, and has springs of 1 eV/Å² and the improved tangent. FIRE moves it to 0.3 eV/Å or for 25 steps, and then, with its top image climbing and looser limits for the others, to 0.04 eV/Å or for 80 steps. A band that passes a resting place is split there. A top image that hasn't settled is then moved on its own, by BFGS. A hop is given up if its ends relax to other places, if over 0.12 eV/Å is left on its top image, or if an atom jumps over 2.2 Å between images. In a larger cell BFGS relaxes each form and saddle to 0.01 eV/Å or for 110 steps, with a saddle kept from moving along its unstable mode, or along its band if none is found. It counts as lost there if its fastest atom's distance to one of its 4 nearest neighbours changes by over 0.3 Å. Any band still running 120 minutes into the search is stopped, and so is any relaxation at 180 minutes.", "Fixed settings of the denser bands in PET-MAD: up to 12 hops that still have no saddle, and may decide the easiest path or the barrier that was asked for, get such bands from two starts, and keep the lower. Those have 7 to 35 images between their ends, whatever number the run has set, and springs of 5 eV/Å². FIRE moves them whole for up to 250 steps, and only then do their top images climb, by BFGS. They are given up 220 minutes into the search, and in this potential the search's other two limits on time are 180 minutes longer than usual.", "Fixed settings of DFT's correction of a hop: it takes up to 10 quasi-Newton steps, which start from the potential's force constants and move no atom over 0.2 Å. They end once the next is predicted to change the energy by under 0.02 eV, or 0.06 after the last that is allowed, and that change is added. A saddle whose first forces reach 0.15 eV/Å (rms) is also tested by a step off it, if any step is left.", "The values leave out spin–orbit coupling.", "The remaining notes are on the crystal's structure and ground state.", "r²SCAN puts Cu's and Ag's filled d levels too high, so such a compound's gap is typically 0.6 to 1.1 eV too narrow, and can close."], "values": {"barrier_in_all_three_directions_eV": 0.88, "hops_calculated_in_DFT": [{"between": "two Cu sites", "length_Å": 5.57, "direction": "along ⟨102⟩", "saddle_above_the_lowest_form_eV": 0.78}, {"between": "two Cu sites", "length_Å": 3.91, "direction": "along b", "saddle_above_the_lowest_form_eV": 0.87}, {"between": "two Cu sites", "length_Å": 4.15, "direction": "along a", "saddle_above_the_lowest_form_eV": 0.88}], "neighbours_of_the_moving_ion": {"at_the_limiting_saddle": "1 Se at 2.35 Å and 1 Te at 2.60 Å", "nearest_other_atom_there": "Se at 2.76 Å", "nearest_Se_there_had_they_not_moved": "2.18 Å", "nearest_Se_when_it_is_on_its_lattice_site": "3 at 2.43 Å"}, "size_correction_in_the_barrier_eV": -0.03, "by_the_learned_potential_alone": {"barrier_in_all_three_directions_eV": 0.95, "energies_along_the_limiting_hop_without_size_correction_eV": [0.0, 0.11, 0.29, 0.52, 0.8, 0.97, 0.84, 0.58, 0.36, 0.14, 0.0], "limiting_hop_bows_by_Å": 0.9}}, "structure": {"cell": {"a": 8.287, "b": 8.237, "c": 6.878, "beta": 126.03}, "sites": [["Cu", "4b", 0, 0.2373, 0], ["Cd", "2a", 0.4943, 0, 0.4776], ["Si", "2a", 0.9767, 0, 0.4798], ["Te", "2a", 0.3524, 0, 0.7599], ["Se", "2a", 0.8913, 0, 0.7448], ["Se", "4b", 0.3576, 0.2779, 0.2237]], "relaxed_in": "r²SCAN", "starting_structure": "a calculated one from the Open Quantum Materials Database"}, "ground_state": {"method": "r²SCAN", "program": "dft", "energy_above_hull_meV_per_atom": 21, "magnetic_order": "none"}, "notes_on_the_results": {"notes": ["For the lowest vacancy and the other saddles, DFT's energy is that of a structure which the potential relaxed and DFT didn't, since DFT's forces on it were already small.", "On the potential's vacancy and saddle, r²SCAN found forces of 0.04 eV/Å (rms). Relaxing the saddle in r²SCAN moved atoms by up to 0.14 Å. That took 1 step for the saddle.", "Of 6 candidate hops, the potential has a finished band for each. With no correction for the cell's size, it has the limiting hop's top at 0.97 eV. The lowest hops that this calculation left to the potential are one of 4.33 Å along b, with its top at 1.20 eV; one of 5.84 Å along ⟨110⟩, at 1.23 eV; another of 5.84 Å along ⟨110⟩, at 1.38 eV.", "The easiest path, which crosses the crystal along [102], takes 0.78 eV, by a calculation that rests partly on structures which only the potential relaxed.", "In the supercell the potential has 0.82 eV for the saddle that limits its own easiest path, and on the same structures, with no atom moved, a second potential, PET-OMat, has 0.76 eV."]}, "run_times": {"this_property": ["The learned potential PET-MAD, relaxations and nudged elastic bands for a vacancy's hops, then single points of the smaller cell in PET-OMat (63 atoms, at least 6 paths, minima and saddles relaxed again with 319 atoms): 4.8 min on 16 vCPUs (AMD EPYC).", "The learned potential PET-MAD, finite-difference Hessian to precondition DFT's steps, 4 runs (63 atoms): 56 to 61 s each on 4 vCPUs (AMD EPYC), summing to 3.9 min.", "r²SCAN single point, 5 runs (63 atoms, 4 k-points, charged cell): 21 to 28 s each on 16 vCPUs (AMD EPYC), summing to 1.9 min.", "Together these used 2.0 vCPU-hours."]}}